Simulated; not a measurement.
{"formula": "Zn2FeTaO6", "space_group": "P2_1/m", "property": "effective masses", "method": {"name": "r²SCAN+U without spin–orbit coupling or phonons, as the bare bands' conductivity masses, averaged over each edge's carriers at 300 K", "program": "The DFT code and BoltzTraP2 26.3.1"}, "notes": ["A carrier's mass is the harmonic mean over directions.", "The distance to the next band is the least at one k-point, among the states within 0.1 eV of the edge.", "The moments are held in their order, which a real crystal may have lost at 300 K. Another order, even of nearly the same energy, can halve or double a heavy mass.", "Values are capped at 50 mₑ. A heavier mass is only rough, and the interpolation's noise can make it far too light.", "These masses can depend strongly on the U, and with the same U two codes differed by a quarter in one of our tests. Real carriers in such a crystal may hop as small polarons, which are left out.", "The remaining notes are on the crystal's structure and ground state.", "In our tests on oxides, the gap in r²SCAN with a U missed measured ones by 0.5 eV on average, and was about as often too wide as too narrow.", "r²SCAN+U can choose the wrong magnetic order, or give one to a crystal that really has none."], "caution": "Some of these results are doubtful; see the notes after them.", "values": {"electron_mass_mₑ": 11, "electron_masses_by_direction_mₑ": {"along a": 4.4, "normal to the ab plane": 35, "along b": "over 50"}, "electron_density_of_states_mass_mₑ": 13, "effective_density_of_conduction_states_at_300_K_per_cm3": 1.2e+21, "distance_to_the_next_conduction_band_of_its_spin_eV": 0.0, "hole_mass_mₑ": 4.1, "hole_masses_by_direction_mₑ": {"along b": 3.0, "at 7° from the normal to the bc plane": 3.7, "at 7° from c": 7.0}, "hole_density_of_states_mass_mₑ": 8.6, "effective_density_of_valence_states_at_300_K_per_cm3": 6.4e+20, "distance_to_the_next_valence_band_of_its_spin_eV": 0.0}, "structure": {"cell": {"a": 5.191, "b": 7.609, "c": 5.28, "beta": 90.75}, "sites": [["Zn", "2e", 0.0044, 0.25, 0.4523], ["Zn", "2e", 0.516, 0.25, 0.9819], ["Fe", "2a", 0, 0, 0], ["Ta", "2d", 0.5, 0, 0.5], ["O", "2e", 0.6239, 0.25, 0.5659], ["O", "2e", 0.8852, 0.25, 0.0786], ["O", "4f", 0.1793, 0.0656, 0.6719], ["O", "4f", 0.3337, 0.0646, 0.1788]], "relaxed_in": "r²SCAN+U (U = 2.5 eV on Fe)", "starting_structure": "a calculated one from the Alexandria database"}, "ground_state": {"method": "r²SCAN+U", "program": "dft", "energy_above_hull_meV_per_atom": 85, "magnetic_order": "antiferromagnetic"}, "notes_on_the_results": {"notes": ["Electrons: 4.39 mₑ along a, 35.0 normal to the ab plane and 69 along b, with a harmonic mean of 11.1. Their density-of-states mass, with all bands and valleys, is 13.1 mₑ. At the edge's own wavevector, the next band of its spin lies 0.04 eV higher. Among the states within 0.1 eV of the edge, that vertical distance falls to zero.", "Two bands of one spin meet at the valence top, to within 5 meV.", "The magnetic cell is twice as large as the crystal's primitive cell. That folds the bands, so the next band can be the same one, brought from another wavevector."], "on_the_method": {"known_error": "We have no test on magnets or on bands as narrow as its electrons' and holes', whose masses depend strongly on the functional and the U, and whose real carriers often hop as small polarons."}}, "run_times": {"this_property": ["r²SCAN+U single point with band energies, 8 runs (40 atoms, 96 k-points, spin-polarised): from 32 s (bands at 1 k-point) to 2.5 min (bands at 273 k-points) on 16 vCPUs (AMD EPYC), summing to 14 min.", "BoltzTraP2, band interpolation and Boltzmann transport (40 atoms, 24 bands, 545 irreducible k-points): 10 s on 4 vCPUs (AMD EPYC).", "Together these used 3.7 vCPU-hours."]}}